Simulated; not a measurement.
{"formula": "Tl3La2US6", "space_group": "C2/m", "property": "magnetic ground state among collinear orders", "method": {"name": "r²SCAN+rVV10", "program": "dft", "known_error": "On compounds of Ce, Yb and the actinides in our tests, it told rightly whether a magnet has a net moment or is an antiferromagnet in 29 of 41, and gave moments to 30 of 43 that have no magnetic order. Its competing phases and elements may have used any of our builds. Put on one zero, their energies agreed within 0.13 meV per atom in nine of ten, but about one magnetic run in fifty ended in another state."}, "notes": ["The moments are spins alone, and a site's is that within a sphere whose radius is about 0.4 of its atom's shortest bond.", "The values with spin–orbit coupling rest on a further run, with no atom moved and the spins started along c. All the others leave it out. A small change in an actinide's spin doesn't show that the coupling matters little.", "A partly filled 5f shell has several states in r²SCAN, and a calculation can end in one that is up to 0.1 eV per atom above the lowest, with another gap and another ranking of the magnetic orders.", "The moments on uranium are the spins alone, without the orbital moment, which opposes the spin and is usually as large or larger. The real moments on uranium, and their order, may be quite different, or they may vanish.", "r²SCAN puts the filled 5f levels of uranium too high and the empty ones too low, so the real gap may be much wider than r²SCAN's.", "With spin–orbit coupling a gap in r²SCAN+rVV10 is usually too narrow, so it needn't be nearer the real one than the gap without."], "caution": "Some of these results are doubtful; see the notes after them.", "structure": {"cell": {"a": 7.29, "b": 12.625, "c": 7.765, "beta": 108.19}, "sites": [["Tl", "2a", 0, 0, 0], ["Tl", "4g", 0, 0.3327, 0], ["La", "4h", 0, 0.1667, 0.5], ["U", "2d", 0, 0.5, 0.5], ["S", "4i", 0.2447, 0, 0.708], ["S", "8j", 0.2312, 0.3376, 0.7058]], "relaxed_in": "r²SCAN+rVV10", "starting_structure": "a calculated one from the Alexandria database"}, "values": {"magnetic_order": "antiferromagnetic", "kind_of_order_is_decided_in_this_method": false, "net_moment_μB_per_formula_unit": 0.0, "site_moments_μB": {"U": [2.5, -2.5]}, "with_spin_orbit": {"sizes_of_spin_moments_μB": {"U": 2.34}}, "without_it_on_the_same_k_points": {"sizes_of_spin_moments_μB": {"U": 2.49}}}, "ground_state": {"method": "r²SCAN+rVV10", "program": "dft", "energy_above_hull_meV_per_atom": 58}, "notes_on_the_results": {"notes": ["By their coarse meshes of k-points, the list's energies can be several meV off.", "The magnetic order is undecided, since the lowest states are too close to rank with confidence. One of them has a net moment of 3.0 μB per formula unit, and the values are for another. Spins are opposed in 2/3 of the U–U pairs at 7.29 Å and in all at 7.77 Å. The spins form alternating (1 1 −1) layers, 5.5 Å apart. With its spins parallel, the net moment is 3.00 μB per formula unit, which counts the spin outside the spheres too.", "This is the lowest state found from seven collinear starts. The list's distances and energies, per U, are from rougher runs with fewer k-points, on the structure relaxed from parallel spins. With the two compared states relaxed and with the full k-points, this state lies 0.9 meV per U below parallel spins. The gap depends on the order: in r²SCAN+rVV10 and on the same k-points, another state, with a net moment of 3.0 μB per formula unit, has a gap that is 0.10 eV narrower. The list leaves out further states, from −4.6 up."]}}